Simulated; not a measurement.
{"formula": "Ca2Ce3PuN6", "space_group": "C2/m", "property": "plasma frequency and Fermi velocity", "method": {"name": "r²SCAN", "program": "The DFT code and BoltzTraP2 26.3.1", "known_error": "In our tests on 28 metals, its plasma frequencies missed the measured ones by 13% in the median and were mostly too high, most of all in the magnets Fe and FeSn, at 1.7 and 2.6 times the measured."}, "notes": ["BoltzTraP2 interpolated the bands from 904 irreducible k-points. The sums over the Fermi surface are at 300 K, without spin–orbit coupling. The plasma frequency is Drude's, unscreened. All electrons are taken to have one mean free path λ, which isn't calculated. Correlations that make electrons heavier are left out.", "In reality an actinide's 5f bands are much changed by spin–orbit coupling and by correlation, which are left out, so these figures are only a rough guide wherever those bands reach the Fermi level.", "These are the figures of the magnetic order that is given, and can change much with that order.", "Where Ce's 4f states lie at the Fermi level, their correlation can make the real velocity and plasma frequency far lower.", "The remaining notes are on the crystal's structure and ground state.", "r²SCAN leaves the 4f electron of trivalent Ce at the Fermi level, which can make an insulator a metal. A partly filled 4f shell has several states in r²SCAN, and a calculation can end in one that is up to 0.1 eV per atom above the lowest.", "A partly filled 5f shell has several states in r²SCAN, and a calculation can end in one that is up to 0.1 eV per atom above the lowest, with another gap and another ranking of the magnetic orders. In our tests, r²SCAN's volumes for metals with moments on plutonium ran from 6% too small to 10% too large.", "The ground state's moments on plutonium are the spins alone, without the orbital moments that spin–orbit coupling brings. The real moments on plutonium, and their order, may be quite different, and in many such metals they vanish.", "DFT can miss strong correlation in the 5f bands of plutonium, so the real states at the Fermi level may be quite different.", "r²SCAN can give a metal moments that are too large, or that the real one lacks, and can choose the wrong order."], "structure": {"cell": {"a": 6.166, "b": 10.673, "c": 6.133, "beta": 109.52}, "sites": [["Ca", "4g", 0, 0.1663, 0], ["Ce", "2c", 0, 0, 0.5], ["Ce", "4h", 0, 0.3325, 0.5], ["Pu", "2b", 0, 0.5, 0], ["N", "4i", 0.272, 0, 0.263], ["N", "8j", 0.245, 0.3426, 0.2625]], "relaxed_in": "r²SCAN", "starting_structure": "a calculated one from the Alexandria database"}, "values": {"plasma_frequency_eV": 0.91, "rms_fermi_velocity_1e5_m_per_s": 0.79, "resistivity_times_mean_free_path_1e-16_ohm_m2": 54.1, "lowest_plasma_frequency_eV": 0.82, "highest_plasma_frequency_eV": 1.01, "resistivity_times_mean_free_path_along_best_axis_1e-16_ohm_m2": 38.4, "resistivity_times_mean_free_path_along_worst_axis_1e-16_ohm_m2": 71.2, "spin_polarisation_of_current_percent": 98}, "ground_state": {"method": "r²SCAN", "program": "dft", "energy_above_hull_meV_per_atom": 14, "magnetic_order": "ferromagnetic"}, "notes_on_the_results": {"notes": ["The plasma frequency is 1.01 eV at 8° from the normal to the ab plane, 0.88 at 8° from a and 0.82 along b, with a root mean square of 0.91.", "The resistivity times λ is 38.4 × 10⁻¹⁶ Ω m² at 9° from c, 65.0 at 9° from the normal to the bc plane and 71.2 along b, with a harmonic mean of 54.1.", "The mean plasma frequency is 0.90 eV for the majority spin and 0.09 eV for the minority spin, which add in squares. In these sums the two spins have 0.80 and 0.00 states per eV and atom. With one relaxation time, the current's spin polarisation is 98%, in favour of the majority spin."]}, "run_times": {"this_property": ["r²SCAN single point with band energies, 6 runs (12 atoms, 8×8×8 k-mesh, spin-polarised): from 1.9 min (bands at 320 k-points) to 3.2 min (bands at 452 k-points) on 16 vCPUs (Intel Xeon), summing to 16 min.", "BoltzTraP2, band interpolation and Boltzmann transport, 3 runs (12 atoms, 8 bands): from 4 s (129 irreducible k-points) to 6 s (904 irreducible k-points) on 4 vCPUs, summing to 14 s.", "Together these used 4.4 vCPU-hours."]}}